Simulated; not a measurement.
{"material": "amorphous SiO₂/largely crystalline HfO₂ with an oxide layer of 75% Te and 25% Ga", "family": "dipole layers between amorphous silica and largely crystalline hafnia", "design": {"dopant": "Ga", "codopant": "Te", "share": 75}, "added_cations_1e14_per_cm2": {"Ga": 1.81, "Te": 5.44}, "method": "Learned potentials made this structure. NEP89 quenched the two films, and PET-MAD relaxed them, and then, with every mass set to 25 u, melted the middle of the stack at 5000 K, held it at 3200 K for 4.5 ps, cooled it to 1400 K in 9 ps and then to 100 K, and relaxed it. r²SCAN at 500 eV (PAW, Γ point, dipole correction) then relaxed it for up to 12 steps, towards 0.12 eV/Å. Atoms tagged 0 stayed where the potentials put them, and those tagged 2 moved as one body. The undoped stacks' and crystalline oxides' values were calculated beforehand in the DFT code, with the same PAW files. A threshold shift is the vacuum step of a blank, which is the same stack with a layer of HfO₂, less this stack's.", "check_against_measurements": "This method missed its check: for six elements, differences between mean shifts were 0.32 V off, where 0.25 was allowed and predicting no change gives 0.44. That supports a large change's direction, and not its size. The other quantities are unchecked. No measured shift was compared for Ga. No measured shift was compared for Te.", "limits": "There is no silicon channel, gate metal or fixed charge, and the layer was put at the interface by hand. The potentials have no explicit long-range electrostatics. PET-MAD's energies favour large dipoles more than r²SCAN's do, so it probably exaggerates differences between layers. The slab's free faces can set its gap. The melt's height is fixed by an assumed volume for each oxide, which the added thickness mostly repeats.", "note": "This is one small glass. Its step scatters from glass to glass by 0.6 to 1.2 V, depending on the layer, so only the mean of many is a prediction. A state's shares are as the DFT code divides it among the atoms, and another division would give other shares.", "zero_of_the_shifts": "The blank only adds HfO₂ to HfO₂, which should shift nothing, yet its vacuum step lies 0.26 ± 0.05 V from that of the stack with no layer, for an unknown cause. So the zero of these shifts is unsure by about that much, and those from the blank were mostly more negative than the measured ones.", "threshold_shift_of_all_cells_V": {"mean": -0.64, "standard_error": 0.068, "cells": 127, "mean_from_the_stack_with_no_layer": -0.374}, "r2SCAN": {"vacuum_step_hafnia_less_silica_eV": -0.524, "slab_gap_eV": 2.243, "highest_filled_state_shares": {"O": 0.75, "Si": 0.02, "Hf": 0.02, "Te": 0.2, "Ga": 0.01}, "lowest_empty_state_shares": {"O": 0.44, "Si": 0.01, "Hf": 0.01, "Te": 0.54, "Ga": 0.0}, "threshold_shift_V": -0.904, "largest_force_left_eV_per_angstrom": 0.273, "dopants": {"Ga": {"effective_coordination_number": 4.09, "oxygen_bond_angstrom": 1.878, "share_of_its_oxygens_on_Si": 0.38, "share_of_its_oxygens_on_Hf": 0.5}, "Te": {"effective_coordination_number": 3.27, "oxygen_bond_angstrom": 1.935, "share_of_its_oxygens_on_Si": 0.28, "share_of_its_oxygens_on_Hf": 0.56}}, "Si_O_Si_bridges": 44, "oxygens_on_one_Si": 8, "O_O_bonds": 0}, "structure_from_the_learned_potentials": {"cell_angstrom": [10.5, 10.5, 30.0], "elements": "O Si Si Si O O O Si O O O Si Si O Si O Si Si Si O Si O O Si O O O Si Si O O O O O Si O O Si O O Si O O O O Si O O Si O O O O Si O Si O O O Si Si O O Si O O O O O O O O O O O O O O O Hf O O O Hf O O O Hf O O Hf O Hf O O O O Hf O O O Hf O O Hf O O Hf Hf Hf O O O Hf O Hf O O O O O Hf Hf Hf Hf O O O Hf Hf O O Hf O O O Hf Hf Hf O Hf O O O O O Te O O O Te Te O Te O O O Te Ga O O O O O Ga Te O", "tags": "00111100000110111001000110100110001110100111110011010100111110001101111012212111111212121221211121122221122121122121221212122111122212221121222111111111111111111111111", "positions_angstrom": [[3.377, 3.662, 6.04], [4.443, 4.417, 7.024], [7.332, 6.809, 9.011], [0.217, 2.468, 13.717], [5.272, 4.156, 17.424], [10.379, 9.492, 18.851], [4.053, 10.207, 8.488], [3.452, 9.07, 7.486], [10.32, 10.194, 5.853], [0.429, 7.787, 7.136], [9.6, 4.135, 7.351], [3.714, 9.601, 12.723], [4.186, 0.405, 9.956], [0.727, 4.237, 5.396], [5.822, 2.966, 14.271], [2.684, 1.961, 18.708], [3.118, 7.426, 14.401], [1.226, 7.245, 8.485], [0.24, 4.218, 8.47], [7.247, 1.818, 18.566], [5.361, 7.169, 6.968], [0.87, 9.965, 8.308], [9.397, 2.346, 5.362], [9.528, 8.469, 10.028], [0.695, 1.44, 10.119], [4.699, 8.564, 6.581], [5.658, 1.924, 13.012], [9.644, 3.925, 5.764], [10.428, 0.563, 8.983], [2.908, 8.172, 12.929], [9.461, 10.102, 9.93], [4.219, 6.012, 6.901], [7.773, 5.666, 7.996], [6.551, 6.678, 5.976], [0.951, 2.923, 10.753], [3.35, 1.739, 9.666], [10.282, 3.77, 9.957], [0.819, 9.331, 6.808], [8.433, 10.283, 12.956], [2.749, 7.837, 8.323], [1.814, 3.294, 6.242], [8.455, 7.965, 8.951], [0.998, 2.808, 12.348], [3.212, 0.123, 13.86], [7.418, 2.954, 11.385], [5.979, 8.146, 13.807], [6.019, 4.172, 6.631], [0.948, 5.666, 8.581], [5.928, 2.264, 11.442], [5.667, 0.95, 10.483], [9.992, 1.498, 7.73], [0.509, 7.873, 9.812], [1.41, 1.772, 5.832], [3.678, 3.29, 9.909], [2.364, 9.515, 6.357], [7.235, 5.285, 6.486], [9.668, 9.098, 14.852], [2.27, 3.828, 10.466], [4.788, 7.324, 14.493], [8.097, 3.759, 12.634], [7.991, 6.65, 11.858], [4.112, 3.984, 8.548], [5.928, 7.349, 8.496], [10.37, 1.303, 6.148], [7.18, 6.286, 10.518], [9.194, 2.82, 13.328], [1.483, 3.366, 7.84], [9.082, 7.845, 11.495], [3.51, 10.068, 11.168], [8.692, 5.256, 12.32], [4.889, 3.424, 10.965], [8.346, 4.826, 5.37], [7.094, 6.962, 19.052], [3.396, 5.339, 22.82], [10.394, 0.088, 22.817], [6.368, 9.34, 18.537], [6.894, 7.866, 22.63], [1.571, 3.949, 20.776], [1.694, 6.739, 21.052], [3.359, 8.13, 20.508], [5.18, 6.717, 20.891], [1.589, 1.369, 20.924], [8.773, 6.406, 17.388], [10.395, 3.865, 24.206], [1.63, 9.251, 20.633], [8.644, 2.571, 24.577], [10.352, 4.257, 18.978], [1.645, 1.202, 23.1], [7.208, 6.334, 15.476], [5.144, 7.824, 24.585], [3.396, 3.864, 24.202], [8.289, 9.763, 17.035], [5.147, 1.201, 23.1], [2.531, 8.408, 15.53], [3.769, 4.453, 19.71], [3.127, 2.884, 15.995], [3.394, 2.613, 22.616], [7.012, 7.687, 17.12], [5.158, 1.949, 20.844], [1.649, 5.012, 24.636], [3.395, 0.086, 22.814], [8.645, 6.457, 23.117], [1.644, 2.571, 24.57], [6.786, 4.481, 19.469], [1.693, 5.438, 19.351], [8.645, 10.268, 24.634], [10.396, 5.341, 22.824], [6.676, 8.254, 20.588], [10.394, 9.121, 24.212], [1.512, 0.193, 19.129], [0.04, 6.709, 19.172], [5.145, 2.57, 24.572], [10.388, 2.616, 22.618], [8.74, 5.488, 19.439], [5.146, 5.01, 24.635], [10.384, 8.137, 20.494], [10.386, 7.868, 22.631], [8.642, 7.825, 24.592], [7.03, 3.995, 13.816], [6.894, 2.614, 22.617], [5.288, 6.931, 17.304], [8.644, 1.204, 23.102], [7.029, 2.757, 20.481], [5.147, 6.453, 23.113], [6.896, 3.863, 24.205], [8.469, 9.258, 20.417], [5.037, 9.324, 20.759], [8.72, 3.945, 20.863], [8.714, 0.187, 18.994], [3.395, 9.12, 24.209], [6.897, 5.34, 22.822], [1.646, 10.266, 24.63], [10.379, 2.844, 20.468], [5.144, 10.266, 24.631], [1.642, 7.825, 24.584], [8.647, 5.012, 24.638], [5.155, 5.714, 18.928], [3.264, 2.75, 20.494], [6.895, 9.119, 24.211], [3.307, 9.605, 18.816], [1.645, 6.454, 23.114], [6.896, 0.086, 22.817], [3.393, 7.864, 22.628], [8.721, 6.726, 21.028], [6.265, 2.15, 15.595], [4.644, 10.259, 16.511], [1.492, 2.674, 16.949], [1.753, 0.572, 16.781], [6.832, 8.895, 15.074], [3.26, 6.813, 19.0], [8.768, 5.353, 15.794], [3.712, 4.801, 15.929], [8.572, 1.378, 20.847], [8.133, 10.34, 15.213], [0.292, 0.844, 13.984], [2.038, 4.681, 17.393], [0.642, 3.172, 15.072], [4.893, 0.077, 18.342], [2.943, 10.187, 15.654], [10.305, 1.469, 18.913], [7.019, 7.267, 12.956], [2.563, 5.917, 14.552], [8.287, 3.828, 16.777], [4.586, 3.986, 14.37], [6.665, 3.011, 17.192], [10.207, 9.748, 13.113], [5.33, 9.29, 12.876]]}, "structure_after_r2SCAN": {"cell_angstrom": [10.5, 10.5, 30.0], "elements": "O Si Si Si O O O Si O O O Si Si O Si O Si Si Si O Si O O Si O O O Si Si O O O O O Si O O Si O O Si O O O O Si O O Si O O O O Si O Si O O O Si Si O O Si O O O O O O O O O O O O O O O Hf O O O Hf O O O Hf O O Hf O Hf O O O O Hf O O O Hf O O Hf O O Hf Hf Hf O O O Hf O Hf O O O O O Hf Hf Hf Hf O O O Hf Hf O O Hf O O O Hf Hf Hf O Hf O O O O O Te O O O Te Te O Te O O O Te Ga O O O O O Ga Te O", "tags": "00111100000110111001000110100110001110100111110011010100111110001101111012212111111212121221211121122221122121122121221212122111122212221121222111111111111111111111111", "positions_angstrom": [[3.377, 3.662, 6.04], [4.443, 4.417, 7.024], [7.336, 6.816, 8.999], [0.055, 2.564, 13.619], [4.712, 4.04, 17.225], [9.844, 9.272, 18.73], [4.053, 10.207, 8.488], [3.452, 9.07, 7.486], [10.32, 10.194, 5.853], [0.429, 7.787, 7.136], [9.6, 4.135, 7.351], [3.439, 9.494, 12.596], [4.059, 0.433, 9.937], [0.727, 4.237, 5.396], [5.775, 2.85, 14.329], [2.093, 1.896, 18.515], [2.88, 7.18, 14.032], [1.226, 7.245, 8.485], [0.24, 4.218, 8.47], [6.785, 1.649, 18.518], [5.361, 7.169, 6.968], [0.87, 9.965, 8.308], [9.397, 2.346, 5.362], [9.516, 8.466, 10.042], [0.655, 1.451, 10.133], [4.699, 8.564, 6.581], [5.597, 1.845, 13.05], [9.644, 3.925, 5.764], [10.428, 0.563, 8.983], [2.747, 7.999, 12.597], [9.455, 10.096, 9.914], [4.219, 6.012, 6.901], [7.773, 5.666, 7.996], [6.551, 6.678, 5.976], [0.877, 2.937, 10.771], [3.249, 1.758, 9.554], [10.212, 3.768, 9.94], [0.819, 9.331, 6.808], [8.358, 10.23, 12.945], [2.749, 7.837, 8.323], [1.814, 3.294, 6.242], [8.46, 7.962, 8.942], [1.05, 2.808, 12.364], [2.792, -0.152, 13.8], [7.149, 3.083, 11.346], [5.732, 8.135, 13.673], [6.019, 4.172, 6.631], [0.948, 5.666, 8.581], [5.744, 2.264, 11.478], [5.519, 0.959, 10.513], [9.992, 1.498, 7.73], [0.496, 7.867, 9.809], [1.41, 1.772, 5.832], [3.56, 3.297, 9.875], [2.364, 9.515, 6.357], [7.235, 5.285, 6.486], [9.463, 9.196, 14.985], [2.158, 3.863, 10.392], [4.533, 7.289, 14.307], [7.966, 3.759, 12.573], [7.898, 6.69, 11.844], [4.112, 3.984, 8.548], [5.928, 7.349, 8.496], [10.37, 1.303, 6.148], [7.146, 6.277, 10.489], [9.152, 2.756, 12.859], [1.483, 3.366, 7.84], [9.039, 7.82, 11.486], [3.282, 10.122, 11.099], [8.505, 5.292, 12.403], [4.64, 3.373, 11.067], [8.346, 4.826, 5.37], [6.564, 6.689, 18.841], [2.875, 5.117, 22.71], [9.874, -0.134, 22.707], [5.882, 9.199, 18.5], [6.374, 7.644, 22.52], [1.067, 3.75, 20.748], [1.162, 6.548, 20.952], [2.88, 7.979, 20.436], [4.696, 6.444, 20.768], [1.106, 1.17, 20.773], [8.398, 6.742, 17.116], [9.875, 3.643, 24.096], [1.131, 9.033, 20.418], [8.123, 2.349, 24.468], [9.928, 4.015, 18.868], [1.124, 0.979, 22.99], [6.602, 6.141, 15.435], [4.624, 7.601, 24.476], [2.875, 3.641, 24.093], [7.776, 9.763, 16.982], [4.626, 0.978, 22.99], [2.081, 8.009, 15.164], [3.215, 4.249, 19.584], [2.672, 2.798, 15.743], [2.873, 2.39, 22.507], [6.386, 7.602, 17.0], [4.626, 1.71, 20.698], [1.128, 4.789, 24.527], [2.874, -0.137, 22.704], [8.124, 6.235, 23.007], [1.124, 2.349, 24.461], [6.157, 4.183, 19.314], [1.2, 5.231, 19.334], [8.125, 10.046, 24.524], [9.875, 5.119, 22.715], [6.222, 7.964, 20.489], [9.874, 8.898, 24.103], [1.006, -0.042, 18.842], [-0.514, 6.455, 19.086], [4.624, 2.348, 24.462], [9.867, 2.394, 22.509], [8.249, 5.243, 19.244], [4.625, 4.788, 24.526], [9.871, 7.926, 20.376], [9.866, 7.645, 22.521], [8.122, 7.602, 24.482], [7.074, 3.789, 13.928], [6.373, 2.392, 22.508], [4.688, 6.8, 17.197], [8.124, 0.982, 22.993], [6.508, 2.543, 20.411], [4.627, 6.23, 23.004], [6.376, 3.641, 24.095], [7.975, 9.035, 20.346], [4.604, 9.017, 20.787], [8.206, 3.754, 20.659], [8.218, -0.011, 18.948], [2.875, 8.897, 24.099], [6.376, 5.117, 22.712], [1.126, 10.044, 24.521], [9.9, 2.609, 20.36], [4.623, 10.044, 24.522], [1.122, 7.602, 24.474], [8.126, 4.79, 24.528], [4.582, 5.557, 18.819], [2.731, 2.528, 20.384], [6.375, 8.896, 24.102], [2.963, 9.531, 18.837], [1.125, 6.231, 23.004], [6.375, -0.136, 22.707], [2.872, 7.642, 22.519], [8.128, 6.494, 20.881], [6.109, 2.092, 15.702], [4.255, 9.79, 16.371], [1.078, 2.713, 16.826], [1.419, 0.051, 16.804], [6.577, 8.825, 14.958], [2.736, 6.649, 18.926], [8.276, 5.422, 15.786], [3.414, 4.641, 15.682], [8.084, 1.18, 20.774], [7.823, 10.299, 15.184], [0.091, 0.975, 14.067], [1.507, 4.501, 17.315], [0.188, 3.415, 14.943], [4.457, -0.072, 18.115], [2.506, 9.745, 15.583], [9.8, 1.26, 18.785], [6.858, 7.318, 12.872], [2.508, 5.615, 14.029], [7.746, 4.192, 17.167], [4.539, 3.878, 14.353], [6.249, 3.025, 17.338], [10.126, 9.812, 13.282], [5.073, 9.295, 12.772]]}, "run_times": ["melt and quench of 2 cells with the learned potential PET-MAD, 64 runs (167 atoms): 2,304 to 5,700 s each on 4 vCPUs (AMD EPYC, Intel Xeon).", "r²SCAN relaxation, 128 runs (167 atoms): 124 to 1,288 s each on 16 vCPUs (AMD EPYC, Intel Xeon).", "HSE06 single point, 3 runs (167 atoms): 437 to 602 s each on 16 vCPUs (AMD EPYC)."]}